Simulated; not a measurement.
{"formula": "MgTeO4", "space_group": "Pnc2", "property": "orbital make-up of the electronic states", "method": {"name": "r²SCAN, with Löwdin's projections of the states", "program": "our DFT code", "known_error": "In our tests on 61 crystals, our DFT code and VASP agreed within 0.05 eV on a centre and 1 point on a share nine times in ten, but another choice of orbitals often changes a share by 10 to 60% of itself, and typically moves a centre by 0.1 eV, or by 0.3 for an early metal's d and 0.7 for a metal's p."}, "notes": ["Our DFT code projects the states on free atoms' orbitals, made orthogonal by Löwdin's method, and our own script averages over energy, so counts and shares are approximate.", "A shell's centre is the mean energy of the middle 80% of its filled states, over all its element's atoms, and its marks are the means around their 10% and 90% points. Its count includes its share of the bonds, so a formally empty shell has one too.", "What a shell has below the lowest energy that is counted, as in the 2s bands of N, O and F, is left out, so its count can be short.", "Energies are from the valence-band top, and states are counted down to −12 eV, or −17 for Te 5s. A shell may have gaps between its marks, so its centre is a mean and needn't be a level. Weight in a distant band can pull a mark far out, and the centre too.", "The shares of the highest filled and the lowest empty state are means over any states that are degenerate with them. Those within 0.3 eV can differ, since a flatter band nearby can outweigh that state.", "The rest of the states lies in shells that aren't named, such as most elements' outer s, or in no orbital, as between the atoms. Most metals' empty p shells aren't projected on, so their neighbours' counts and shares take in part of that weight.", "These states are calculated without spin–orbit coupling, which would split Te 5p.", "The remaining notes are on the crystal's structure and ground state.", "The gap in r²SCAN is typically 20 to 30% too narrow, by our tests."], "structure": {"cell": {"a": 5.125, "b": 4.612, "c": 5.567}, "sites": [["Mg", "2a", 0, 0, 0], ["Te", "2b", 0.5, 0, 0.3198], ["O", "4c", 0.1936, 0.2079, 0.2857], ["O", "4c", 0.3392, 0.743, 0.5562]], "relaxed_in": "r²SCAN", "starting_structure": "a calculated one from the Open Quantum Materials Database"}, "values": {"filled_shells": {"Te 5s": {"electrons_per_atom": 0.7, "centre_eV": -9.76, "lower_mark_eV": -11.0, "upper_mark_eV": -6.7}, "Te 5p": {"electrons_per_atom": 1.3, "centre_eV": -5.68, "lower_mark_eV": -8.0, "upper_mark_eV": -3.5}, "O 2p": {"electrons_per_atom": 5.1, "centre_eV": -2.54, "lower_mark_eV": -6.2, "upper_mark_eV": -0.5}}, "shares_within_0.3_eV_of_the_valence_band_top_percent": {"O 2p": 98, "the rest": 2}, "shares_within_0.3_eV_of_the_conduction_band_bottom_percent": {"O 2p": 41, "Te 5s": 30, "the rest": 29}, "shares_of_the_highest_filled_state_percent": {"O 2p": 98, "Te 5p": 1, "the rest": 1}, "shares_of_the_lowest_empty_state_percent": {"O 2p": 38, "Te 5s": 29, "the rest": 33}}, "ground_state": {"method": "r²SCAN", "program": "our DFT code", "energy_above_hull_meV_per_atom": 21, "magnetic_order": "none"}, "notes_on_the_results": {"notes": ["The remaining notes are on the crystal's structure and ground state.", "The crystal lies 21 meV per atom above another structure of this formula, one from the Materials Project in space group P2/c."]}, "run_times": {"this_property": ["Our DFT code, r²SCAN single point with density of states (12 atoms, 150 k-points, 1,320-point k-mesh for the density of states): 21 s on 16 vCPUs (AMD EPYC)."]}}